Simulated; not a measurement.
{"formula": "La6RuAu2", "space_group": "P2_1/c", "property": "Mössbauer parameters", "of": {"nucleus": "99Ru"}, "method": {"name": "r²SCAN", "program": "dft", "known_error": "In our tests its isomer shifts missed 11 measured ones by 0.06 mm/s on average, of a range of 1.9."}, "notes": ["The parameters are for atoms at rest. Velocities are for the γ ray of 89.4 keV. The coupling is eQVzz, for the excited level's tabulated quadrupole moment Q of +231 mb (Stone, IAEA, INDC(NDS)-0833, 2021).", "The isomer shift is against Ru metal, from the density at the nucleus by a straight line that is fitted to the measured shifts of 11 sites. Four of those are complex ions, which we calculated in salts of our own choice. We haven't compared this nucleus's calculated couplings with measured ones.", "Spin–orbit coupling is left out, which can move the gradients at and beside Au. In our tests it moved some heavy elements' by next to nothing, and Bi's in Bi₂Se₃ by over half.", "Where the asymmetry is near 1, the signs and Vzz's axis say little."], "values": {"sites": {"Ru": {"isomer_shift_mm_per_s": 0.49, "quadrupole_coupling_mm_per_s": 0.2, "Vzz_1e21_V_per_m2": 2.57, "asymmetry": 0.86, "Vzz_axis": "at 15° to its shortest bond (to La)"}}}, "structure": {"cell": {"a": 7.154, "b": 7.592, "c": 12.45, "beta": 120.77}, "sites": [["La", "4e", 0.1103, 0.0356, 0.2501], ["La", "4e", 0.248, 0.6892, 0.0699], ["La", "4e", 0.3682, 0.1931, 0.0606], ["Ru", "2a", 0, 0, 0], ["Au", "4e", 0.3201, 0.099, 0.7707]], "relaxed_in": "r²SCAN", "starting_structure": "a calculated one from the Alexandria database"}, "ground_state": {"method": "r²SCAN", "program": "dft", "energy_above_hull_meV_per_atom": 41, "magnetic_order": "none"}, "notes_on_the_results": {"notes": ["By Löwdin's projections, Ru's d orbitals hold 7.53 electrons, and dxy + dx²−y² − (dxz + dyz)/2 − dz² is 0.00, with z along the axis of Vzz. These counts move charge from anions to cations, so they compare only between sites with like neighbours, and to about 0.03 electron. A positive imbalance makes Vzz more positive, but uneven p orbitals, which aren't counted, often outweigh it."]}, "run_times": {"this_property": ["r²SCAN single point with electric field gradients, 2 runs (18 atoms): 40 s (168 k-points) and 95 s (336 k-points) on 16 vCPUs (Intel Xeon).", "r²SCAN single point (18 atoms, 168 k-points): 42 s on 16 vCPUs (AMD EPYC).", "Together these used 47 vCPU-minutes."]}}